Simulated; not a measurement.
{"fragment": "C", "formula": "C", "face": "tetragonal WSi₂(112)", "about": "Part of a network of reactions for the thermal atomic layer deposition of WSi2 on itself. The slab was cut from the crystal at rev-vdW-DF2's lattice (a = 3.226, c = 7.858 Å), and is 8.4 Å thick, with its lowest 57% of atoms held and Si outermost. In rev-vdW-DF2 it had the lowest surface energy of 19 endings of 9 low-index faces that aren't polar, each in its smallest cell, at chemical potentials midway between those of the film's equilibria with its two neighbouring solids. In rev-vdW-DF2's tests of this slab with Cl, CO and an adatom, a finer k-mesh than the energies' moved an energy of adsorption by up to 0.005 eV (0.3%), a wider cell (where the site was the same) by 0.04 eV (2.4%), and more held layers by 0.09 eV (5.5%), where the percentages are of those energies' mean size. Its outer atoms shift off their symmetric places, in patterns that lie within 0.02 eV a cell of one another. The film is taken to be this form of the crystal, though it may grow in another, or be amorphous.", "method": "Plane-wave PAW DFT. rev-vdW-DF2 made the structures and vibrations, from starts that learned potentials proposed, and r²SCAN+rVV10, optB88-vdW and RPBE are single points on those structures. optB88-vdW is close kin to rev-vdW-DF2, so their agreement shows little, and RPBE has no dispersion, so it binds large fragments too weakly. A star marks what is adsorbed. Each fragment is alone in its cell on a clean face, where a film that grows is crowded and rough. Energies are electronic, with no zero-point energy unless they say so. The slab is W24Si60, with its lowest 48 atoms held, in a cell of 1.24 nm² by 22.5 Å, with a dipole correction. Its k-mesh is 2×2 shifted for structures and 3×3 for energies, which are extrapolated from a Gaussian smearing of 0.2 eV. Each energy had a search for lower electronic states. rev-vdW-DF2's also tested for a magnet, and the other methods have spin only where it found one. Free molecules and solids were relaxed in rev-vdW-DF2 too, in cells and meshes of their own, and each method has one cutoff for them and the slab. Atoms count as bonded within 1.22 times the sum of their covalent radii plus 0.1 Å, and hollows of different stacking aren't told apart. Wavenumbers are with the slab held still, so by the reduced mass the stretch of a bond to one of its atoms is too low, by up to about half where that atom is much the lighter.", "search": "The learned potential PET-MAD relaxed 32 starts, which were made by docking it at random sites. Another learned potential relaxed 48 more starts. DFT relaxed 3 of the proposed structures.", "known_errors": ["Against 9 binding energies of H, O and small molecules on Ru, Rh and Ir, derived from measurements, the mean absolute error was 0.33 eV (29% of the mean size) in rev-vdW-DF2, 0.49 (43%) in r²SCAN+rVV10, 0.33 (29%) in optB88-vdW and 0.29 (25%) in RPBE. In rev-vdW-DF2, all of them were too strong. RPBE's error is mostly that of NH₃ and two alkanes, which it binds too weakly or not at all. In rev-vdW-DF2, 7 differences between them of over 0.2 eV (0.61 on average) were 25% off, and 100% had the right sign. So rev-vdW-DF2 missed our pass mark (0.2 eV and 25%, with differences under 50% off and 85% right in sign). Trends between faces are barely tested. No measured case had a halogen, a precursor or a large ligand, or was on Mo or a compound.", "A random 75 early fragments were searched again, about three times as hard and from another seed. In rev-vdW-DF2 that found a state over 0.1 eV lower (3% of a mean formation energy) in 6 of them, by at most 0.8 eV. The larger ones among them had had about 50 to 65 starts on PET-MAD, where later ones have 112."], "formation_energy_eV": {"reaction": "CH4(g) → C* + 2 H2(g)", "rev-vdW-DF2": 2.14, "r²SCAN+rVV10": 2.36, "optB88-vdW": 2.09, "RPBE": 2.46, "range": "0.37 eV, 16% of their mean size (0.27 eV without RPBE)", "signs": "agree"}, "in_rev-vdW-DF2": {"bonded": "C to 2 Si and 1 W", "bonds_to_the_slab_Å": {"C1–Si(s)": [1.8, 1.81], "C1–W(s)": [2.09]}, "bader_charge_e": -1.98, "work_function_eV": {"clean": 4.63, "with_it": 4.68}, "d_band_centre_of_the_bonded_atoms_when_clean_eV": -0.31, "largest_move_of_a_slab_atom_Å": 0.47, "wavenumbers_cm-1": "454 512 791", "poses_and_their_eV_above_it_on_the_structures_mesh": [["C to 2 Si and 1 W", 0.0], ["C to 3 Si", 0.64]], "structure_Å": "C1 0.00 0.00 0.43; W(s) -0.12 -1.37 -1.15; Si(s) -1.09 1.14 -0.44; Si(s) 1.79 0.15 0.18"}, "doubts": ["Some of these results are doubtful; see the notes after them."], "notes_on_the_results": {"doubts": ["It moves distant atoms of the slab by up to 0.41 Å, so its energy may include a change of the face itself."]}, "run_times": ["a search for a fragment's poses with the learned potential PET-MAD (85 atoms): 111 s on 16 vCPUs (AMD EPYC).", "relaxations with a learned potential, and not DFT (85 atoms): 2 s on one shared H100.", "rev-vdW-DF2 relaxation of a slab, 4 runs (84 to 85 atoms): 26 to 101 s each on 16 vCPUs (AMD EPYC).", "rev-vdW-DF2 single point on a slab, with a search for lower electronic states, 3 runs (84 to 85 atoms): 18 to 300 s each on 16 vCPUs (AMD EPYC).", "r²SCAN+rVV10 single point on a slab, with a search for lower electronic states, 2 runs (84 to 85 atoms): 68 to 160 s each on 16 vCPUs (AMD EPYC, Intel Xeon).", "optB88-vdW single point on a slab, with a search for lower electronic states, 2 runs (84 to 85 atoms): 23 to 48 s each on 16 vCPUs (AMD EPYC).", "RPBE single point on a slab, with a search for lower electronic states, 2 runs (84 to 85 atoms): 18 to 42 s each on 16 vCPUs (AMD EPYC).", "rev-vdW-DF2 force constants of an adsorbate by finite differences in the DFT code (85 atoms): 152 s on 16 vCPUs (AMD EPYC)."]}